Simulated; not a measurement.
{"series": "Capture at the (-1/-2) level of K_i in α-quartz SiO₂, alone and with a neighbouring defect", "what_changes": "the neighbour", "about": "These values are gathered from the members' own records, and the series may have further members that aren't given here. A pair of members is compared in the methods that have both. The methods disagree on it if two put it in opposite orders, each by more than any stated margin, and it's otherwise too close to tell if one is within that margin. Signs are counted likewise. A percentage is null where the mean size is within the margin. Agreement between methods doesn't show that they're right.", "quantities": [{"quantity": "the level above the valence band, in eV", "methods_and_checks": ["DFT, in supercells of 120 to 224 sites, with the screened hybrid HSE06, r²SCAN with 1/ε∞ of exact exchange (DD-r²SCAN), the middle-range hybrid HISS and plain r²SCAN. Each has its own band edges and its own curves, along the line between the two charges' minima. A small v is a vacancy. HSE06's levels passed their lab check, missing 55 measured ones, mostly in Si, Ge and GaN, by 0.13 eV on average (10% of the gap), while HISS's and r²SCAN's failed it. HSE06's differences within a host missed by 0.14 eV, nearly their own mean size, its only three in oxides were about 0.4 eV too shallow, and no gate oxide or silicon nitride was checked."], "members": [{"member": "B_Si–K_i", "note": "-1 is never the stable charge. Its own record has further notes. "}, {"member": "Al_Si–K_i", "note": "-1 is never the stable charge. Its own record has further notes.", "HSE06": 5.89, "DD-r²SCAN": 7.88, "HISS": 6.76, "r²SCAN": 5.12}, {"member": "Ga_Si–K_i", "note": "-1 is never the stable charge. Its own record has further notes. In Ga_Si–K_i(-1), Ga has left its site. In Ga_Si–K_i(-2), Ga has left its site. Its -1 is a form that was reached from a neighbouring charge, 0.68 eV (9% of the gap) under the search's, and other members may have such a form uncounted.", "HSE06": 6.68, "HISS": 7.59}]}, {"quantity": "the mean of the two charges' relaxation energies, in eV", "methods_and_checks": ["DFT, in supercells of 120 to 224 sites, with the screened hybrid HSE06, r²SCAN with 1/ε∞ of exact exchange (DD-r²SCAN), the middle-range hybrid HISS and plain r²SCAN. Each has its own band edges and its own curves, along the line between the two charges' minima. A small v is a vacancy. These missed their lab check: 20 in HSE06, mostly in GaN, were too large by 0.17 eV on average (53% of their mean), as an offset and not a factor, though changes within a host were good to 28%."], "members": [{"member": "B_Si–K_i", "note": "-1 is never the stable charge. Its own record has further notes. ", "HSE06": 2.13, "HISS": 2.31, "r²SCAN": 2.03}, {"member": "Al_Si–K_i", "note": "-1 is never the stable charge. Its own record has further notes.", "HSE06": 2.24, "DD-r²SCAN": 2.43, "HISS": 2.44, "r²SCAN": 2.14}, {"member": "Ga_Si–K_i", "note": "-1 is never the stable charge. Its own record has further notes. In Ga_Si–K_i(-1), Ga has left its site. In Ga_Si–K_i(-2), Ga has left its site. Its -1 is a form that was reached from a neighbouring charge, 0.68 eV (9% of the gap) under the search's, and other members may have such a form uncounted.", "HSE06": 1.78, "HISS": 1.9}], "agreement": {"margin": 0.03, "all methods": {"on_each_member's_sign": {"agree": 3, "disagree": 0}, "on_each_pair's_order": {"agree": 3, "disagree": 0}}, "HISS against HSE06": {"on_each_member's_sign": {"agree": 3, "disagree": 0}, "on_each_pair's_order": {"agree": 3, "disagree": 0}, "mean_difference": 0.167, "mean_absolute_difference_as_percent_of_the_mean_size": 8.1, "mean_absolute_difference_in_changes_between_members_as_percent_of_their_mean_size": 17.4}, "r²SCAN against HSE06": {"on_each_member's_sign": {"agree": 2, "disagree": 0}, "on_each_pair's_order": {"agree": 1, "disagree": 0}, "mean_difference": -0.1, "mean_absolute_difference_as_percent_of_the_mean_size": 4.6, "mean_absolute_difference_in_changes_between_members_as_percent_of_their_mean_size": 0.0}}}, {"quantity": "the classical barrier to capturing an electron, in eV, where the level is in the gap and the curves give one under 2.5", "methods_and_checks": ["DFT, in supercells of 120 to 224 sites, with the screened hybrid HSE06, r²SCAN with 1/ε∞ of exact exchange (DD-r²SCAN), the middle-range hybrid HISS and plain r²SCAN. Each has its own band edges and its own curves, along the line between the two charges' minima. A small v is a vacancy. These missed their lab check: half of 16 in HSE06 were 0.12 to 2.3 eV where the measured activation energy is under 0.09, so a high one doesn't show that the real capture is slow."], "members": [{"member": "B_Si–K_i", "note": "-1 is never the stable charge. Its own record has further notes. ", "HSE06": 0.0, "HISS": 0.0, "r²SCAN": 0.06}, {"member": "Al_Si–K_i", "note": "-1 is never the stable charge. Its own record has further notes.", "HSE06": 0.0, "HISS": 0.0, "r²SCAN": 0.04}, {"member": "Ga_Si–K_i", "note": "-1 is never the stable charge. Its own record has further notes. In Ga_Si–K_i(-1), Ga has left its site. In Ga_Si–K_i(-2), Ga has left its site. Its -1 is a form that was reached from a neighbouring charge, 0.68 eV (9% of the gap) under the search's, and other members may have such a form uncounted.", "HSE06": 0.02, "HISS": 0.0}]}]}